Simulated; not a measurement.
{"formula": "Ac2PH2Br", "space_group": "P-3m1", "property": "spin–orbit splittings at the band edges", "method": {"name": "r²SCAN with spin–orbit coupling", "program": "dft", "known_error": "In our tests on 11 semiconductors with no atom heavier than tellurium, r²SCAN's split-off energies were typically 5% under the measured ones (in Carrier and Wei, arXiv:cond-mat/0403409), while its gaps are usually too narrow, and its spin splittings have had only one test against measurement (Sakano et al., arXiv:1205.3005)."}, "notes": ["The bands, and so the gap, were made self-consistent with spin–orbit coupling, with no atom moved.", "The crystal has an inversion, which with time reversal keeps every level twofold, so no band's spins are split.", "The remaining notes are on the crystal's structure and ground state.", "The gap in r²SCAN is typically 20 to 30% too narrow, by our tests."], "structure": {"cell": {"a": 4.297, "c": 8.459}, "sites": [["Ac", "2d", "1/3", "2/3", 0.2192], ["P", "1a", 0, 0, 0], ["H", "2d", "1/3", "2/3", 0.7427], ["Br", "1b", 0, 0, 0.5]], "relaxed_in": "r²SCAN", "starting_structure": "a calculated one from the Alexandria database"}, "values": {"r²SCAN_gap_without_the_coupling_eV": 1.96, "r²SCAN_gap_with_the_coupling_eV": 1.95, "valence_top_at": "Γ", "conduction_bottom_at": "Γ", "valence_spin_splitting_meV": 0, "valence_spin_splitting_coefficient_α_eV_Å": 0, "conduction_spin_splitting_meV": 0, "conduction_spin_splitting_coefficient_α_eV_Å": 0}, "ground_state": {"method": "r²SCAN", "program": "dft", "energy_above_hull_meV_per_atom": 0, "magnetic_order": "none"}, "notes_on_the_results": {"notes": ["Without the coupling, neither edge is a threefold level that lies clear of the other bands, so no split-off energy is given."]}, "run_times": {"this_property": ["r²SCAN+SOC single point with band energies (6 atoms, 81 k-points, with a search for the band edges over many further k-points): 48 s on 16 vCPUs (Intel Xeon)."]}}